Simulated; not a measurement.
{"material": "amorphous SiO₂/largely crystalline HfO₂ with an oxide layer of 50% B and 50% Sc, at 10.9×10¹⁴ cations/cm²", "family": "thinner and thicker dipole layers between amorphous silica and largely crystalline hafnia", "design": {"dopant": "Sc", "codopant": "B", "share": 50, "cations": 12}, "added_cations_1e14_per_cm2": {"B": 5.44, "Sc": 5.44}, "method": "Learned potentials made this structure. NEP89 quenched the two films, and PET-MAD relaxed them, and then, with every mass set to 25 u, melted the middle of the stack at 5000 K, held it at 3200 K for 4.5 ps, cooled it to 1400 K in 9 ps and then to 100 K, and relaxed it. r²SCAN at 500 eV (PAW, Γ point, dipole correction) then relaxed it for up to 12 steps, towards 0.12 eV/Å. Atoms tagged 0 stayed where the potentials put them, and those tagged 2 moved as one body. The undoped stacks' and crystalline oxides' values were calculated beforehand in the DFT code, with the same PAW files. A threshold shift is the vacuum step of a blank, which is the same stack with a layer of HfO₂, less this stack's. The blank's layer has as many cations as this one. What HSE06 adds to the blank is taken from a blank with eight. No cell was tested for whether bonds still join the silica to the hafnia.", "check_against_measurements": "At this dose the method failed its check. With La, Al and Y, mean shifts from the blank were 0.37 V off, where predicting no shift gives 0.29, though the three came out in the measured order. From the stack with no layer, which wasn't the check's zero, they were 0.20 V off. The measured values were interpolated or scaled from other doses, and the other elements and quantities are unchecked at this one. No measured shift was compared for B. Measured with Sc alone, in other stacks: −0.05 V for a whole film of its oxide, with fixed charge taken out (Adachi et al., ECS Transactions 11(4), 157, 2007).", "limits": "There is no silicon channel, gate metal or fixed charge, and the layer was put at the interface by hand. The potentials have no explicit long-range electrostatics. PET-MAD's energies favour large dipoles more than r²SCAN's do, so it probably exaggerates differences between layers. The slab's free faces can set its gap. The melt's height is fixed by an assumed volume for each oxide, which the added thickness mostly repeats.", "note": "This is one small glass. Its step scatters from glass to glass by 0.6 to 1.2 V, depending on the layer, so only the mean of many is a prediction. A state's shares are as the DFT code divides it among the atoms, and another division would give other shares.", "zero_of_the_shifts": "The blank only adds HfO₂ to HfO₂, which should shift nothing, yet its vacuum step lies 0.41 ± 0.05 V from that of the stack with no layer, for an unknown cause. So the zero of these shifts is unsure by about that much, and those from the blank were mostly more negative than the measured ones. This layer's mean shift is negative from the blank and positive from the stack with no layer, so the calculation doesn't show which way it moves a threshold.", "threshold_shift_of_all_cells_V": {"mean": -0.246, "standard_error": 0.081, "cells": 127, "mean_from_the_stack_with_no_layer": 0.161}, "r2SCAN": {"vacuum_step_hafnia_less_silica_eV": -0.696, "slab_gap_eV": 4.014, "highest_filled_state_shares": {"O": 0.94, "Si": 0.0, "Hf": 0.06, "B": 0.0, "Sc": 0.0}, "lowest_empty_state_shares": {"O": 0.3, "Si": 0.0, "Hf": 0.25, "B": 0.02, "Sc": 0.43}, "threshold_shift_V": -0.741, "largest_force_left_eV_per_angstrom": 0.049, "dopants": {"B": {"effective_coordination_number": 2.78, "oxygen_bond_angstrom": 1.358, "share_of_its_oxygens_on_Si": 0.12, "share_of_its_oxygens_on_Hf": 0.41}, "Sc": {"effective_coordination_number": 4.55, "oxygen_bond_angstrom": 2.057, "share_of_its_oxygens_on_Si": 0.27, "share_of_its_oxygens_on_Hf": 0.42}}, "Si_O_Si_bridges": 44, "oxygens_on_one_Si": 8, "O_O_bonds": 0}, "structure_from_the_learned_potentials": {"cell_angstrom": [10.5, 10.5, 30.0], "elements": "O O O O Si O Si O O O O O Si O O Si Si Si O Si Si O O O Si O Si O O Si O O O Si O O O O O Si Si O O Si O O O O O Si Si O O O O O O Si Si O Si O O O Si Si O O Si O O Si O Hf Hf O O O O O O O O O O O O Hf O O Hf Hf O O O Hf Hf O O Hf O Hf Hf O Hf Hf Hf Hf O O Hf O Hf O O O O O O O O O O Hf O O O O Hf Hf Hf Hf O O O O Hf O Hf O O Hf O O O B O O O Sc O O O B O Sc O O Sc O O Sc O O Sc B O B O Sc O O B B", "tags": "010011110010000101000110111100010010000011101100100010111111000110101101212112222211122112221222111211121121112222121111211121222112122222212111111111111111111111111111111111", "positions_angstrom": [[7.958, 3.794, 7.794], [6.076, 8.697, 10.291], [5.118, 6.359, 5.494], [9.864, 5.05, 6.243], [2.88, 9.748, 9.688], [0.735, 2.834, 9.873], [3.09, 4.626, 11.204], [7.796, 0.752, 10.12], [9.252, 0.925, 7.946], [0.346, 1.408, 5.813], [2.184, 9.49, 13.661], [6.62, 9.999, 7.808], [1.799, 3.466, 8.757], [5.679, 4.941, 7.583], [5.818, 0.955, 5.635], [1.791, 7.469, 11.186], [1.825, 1.175, 6.49], [6.129, 8.876, 11.94], [1.164, 7.209, 6.701], [4.845, 2.131, 6.186], [5.746, 4.946, 5.95], [6.347, 3.779, 9.828], [4.602, 4.252, 11.735], [1.703, 10.051, 6.496], [0.913, 1.392, 10.62], [4.738, 9.0, 12.794], [7.914, 6.388, 12.009], [7.125, 4.956, 12.02], [5.318, 7.782, 7.824], [0.31, 5.913, 7.275], [3.46, 8.271, 6.149], [2.251, 4.223, 12.532], [8.858, 8.914, 8.975], [5.643, 9.071, 8.757], [2.727, 8.765, 10.972], [2.117, 8.838, 8.574], [7.311, 4.863, 5.486], [4.976, 3.59, 5.434], [1.847, 2.175, 7.778], [2.095, 8.552, 6.976], [9.477, 7.499, 9.573], [10.154, 3.709, 13.49], [6.436, 2.319, 11.887], [9.296, 1.217, 6.316], [9.204, 6.282, 12.939], [3.035, 3.873, 9.731], [4.357, 10.012, 9.075], [9.771, 6.56, 8.301], [8.374, 6.766, 10.484], [6.4, 3.652, 8.267], [5.002, 7.804, 6.224], [8.697, 2.614, 5.74], [0.381, 7.607, 10.406], [8.28, 0.032, 5.767], [10.315, 0.267, 10.212], [0.347, 6.359, 15.63], [2.669, 6.161, 10.843], [9.006, 0.048, 9.279], [7.512, 1.111, 11.694], [1.387, 7.396, 12.797], [6.719, 10.214, 6.171], [3.318, 1.574, 5.912], [5.481, 2.404, 7.696], [0.891, 1.652, 12.225], [10.155, 2.129, 13.236], [8.514, 4.124, 6.298], [2.315, 0.69, 10.143], [6.064, 8.851, 5.546], [6.148, 3.842, 11.406], [6.88, 7.554, 12.478], [1.253, 4.799, 8.008], [3.77, 9.91, 13.753], [6.296, 2.381, 22.742], [8.996, 9.46, 20.5], [7.761, 2.378, 24.135], [2.55, 2.786, 15.453], [7.448, 3.832, 20.66], [1.043, 5.881, 22.746], [1.043, 9.385, 22.742], [1.046, 2.384, 22.752], [9.019, 9.394, 22.545], [3.807, 7.635, 24.501], [4.942, 0.516, 20.818], [5.109, 4.931, 16.556], [10.217, 7.842, 20.941], [6.613, 4.126, 24.564], [3.77, 9.395, 22.546], [8.854, 2.432, 20.43], [4.874, 9.332, 18.673], [3.805, 4.133, 24.512], [5.183, 7.629, 23.036], [7.766, 5.878, 24.134], [7.088, 6.072, 15.88], [1.368, 7.634, 24.554], [9.021, 2.382, 22.553], [5.177, 0.631, 23.034], [8.717, 6.265, 17.049], [5.285, 7.306, 16.968], [10.318, 9.423, 18.932], [10.427, 0.634, 23.037], [2.479, 0.696, 20.106], [3.574, 8.535, 16.908], [3.582, 9.336, 20.358], [6.618, 7.629, 24.56], [3.32, 5.715, 20.511], [6.213, 0.679, 19.061], [7.766, 9.382, 24.131], [3.612, 2.354, 20.491], [7.332, 2.693, 15.609], [1.991, 5.892, 18.818], [2.515, 5.881, 24.131], [6.293, 9.38, 22.746], [2.514, 2.382, 24.14], [9.053, 4.133, 24.508], [10.209, 3.995, 20.686], [1.362, 0.631, 24.564], [7.679, 0.65, 20.376], [1.899, 3.473, 17.573], [4.933, 7.621, 20.764], [10.456, 8.942, 14.018], [9.052, 0.63, 24.509], [2.426, 8.977, 18.604], [4.854, 4.117, 20.915], [6.013, 7.491, 19.032], [6.61, 0.631, 24.56], [10.204, 0.709, 20.882], [3.804, 0.634, 24.508], [1.365, 4.135, 24.566], [10.43, 7.634, 23.032], [6.23, 4.106, 19.242], [0.877, 7.691, 19.341], [10.429, 4.13, 23.04], [4.61, 5.662, 18.974], [9.02, 5.884, 22.548], [9.058, 7.635, 24.502], [3.773, 5.879, 22.548], [2.514, 9.386, 24.13], [3.77, 2.386, 22.554], [5.178, 4.127, 23.04], [2.356, 3.885, 20.253], [6.294, 5.877, 22.749], [0.402, 4.368, 18.846], [7.446, 8.476, 19.824], [9.438, 4.278, 17.24], [10.079, 6.309, 18.602], [1.123, 8.634, 13.49], [4.919, 2.384, 18.921], [10.111, 2.274, 18.72], [2.396, 7.604, 20.735], [3.39, 2.804, 13.685], [1.51, 1.151, 16.96], [2.717, 6.642, 16.23], [7.42, 2.446, 18.482], [1.966, 2.415, 16.617], [10.318, 1.44, 14.675], [0.336, 10.251, 15.497], [9.232, 0.113, 16.687], [8.515, 8.3, 17.006], [8.815, 2.342, 16.981], [8.828, 1.594, 12.464], [5.26, 3.306, 14.329], [0.284, 5.499, 13.627], [7.146, 10.201, 17.607], [6.933, 10.236, 12.313], [0.839, 0.634, 18.942], [1.393, 7.139, 16.023], [7.213, 5.863, 18.527], [5.845, 6.065, 16.407], [4.042, 9.597, 15.36], [3.302, 5.021, 17.335], [3.839, 0.956, 13.38], [1.422, 8.487, 16.305], [6.291, 3.043, 14.993], [8.3, 9.653, 17.093]]}, "structure_after_r2SCAN": {"cell_angstrom": [10.5, 10.5, 30.0], "elements": "O O O O Si O Si O O O O O Si O O Si Si Si O Si Si O O O Si O Si O O Si O O O Si O O O O O Si Si O O Si O O O O O Si Si O O O O O O Si Si O Si O O O Si Si O O Si O O Si O Hf Hf O O O O O O O O O O O O Hf O O Hf Hf O O O Hf Hf O O Hf O Hf Hf O Hf Hf Hf Hf O O Hf O Hf O O O O O O O O O O Hf O O O O Hf Hf Hf Hf O O O O Hf O Hf O O Hf O O O B O O O Sc O O O B O Sc O O Sc O O Sc O O Sc B O B O Sc O O B B", "tags": "010011110010000101000110111100010010000011101100100010111111000110101101212112222211122112221222111211121121112222121111211121222112122222212111111111111111111111111111111111", "positions_angstrom": [[7.958, 3.794, 7.794], [6.125, 8.641, 10.249], [5.118, 6.359, 5.494], [9.864, 5.05, 6.243], [2.885, 9.753, 9.679], [0.766, 2.837, 9.908], [3.144, 4.615, 11.105], [7.806, 0.704, 10.108], [9.252, 0.925, 7.946], [0.346, 1.408, 5.813], [2.239, 9.393, 13.575], [6.62, 9.999, 7.808], [1.799, 3.466, 8.757], [5.679, 4.941, 7.583], [5.818, 0.955, 5.635], [1.849, 7.42, 11.082], [1.825, 1.175, 6.49], [6.192, 8.776, 11.892], [1.164, 7.209, 6.701], [4.845, 2.131, 6.186], [5.746, 4.946, 5.95], [6.36, 3.795, 9.82], [4.616, 4.177, 11.705], [1.703, 10.051, 6.496], [0.932, 1.371, 10.621], [4.758, 8.762, 12.655], [8.006, 6.323, 11.985], [7.145, 4.931, 12.019], [5.318, 7.782, 7.824], [0.31, 5.913, 7.275], [3.46, 8.271, 6.149], [2.232, 4.198, 12.377], [8.858, 8.914, 8.975], [5.643, 9.071, 8.757], [2.733, 8.757, 10.941], [2.117, 8.838, 8.574], [7.311, 4.863, 5.486], [4.976, 3.59, 5.434], [1.847, 2.175, 7.778], [2.095, 8.552, 6.976], [9.483, 7.496, 9.566], [10.139, 3.561, 13.449], [6.501, 2.282, 11.824], [9.296, 1.217, 6.316], [9.351, 6.157, 12.808], [3.092, 3.833, 9.659], [4.357, 10.012, 9.075], [9.771, 6.56, 8.301], [8.39, 6.725, 10.445], [6.4, 3.652, 8.267], [5.002, 7.804, 6.224], [8.697, 2.614, 5.74], [0.411, 7.578, 10.366], [8.28, 0.032, 5.767], [10.344, 0.257, 10.183], [0.558, 6.012, 15.34], [2.761, 6.146, 10.689], [9.022, 0.035, 9.269], [7.521, 1.032, 11.68], [1.528, 7.27, 12.694], [6.719, 10.214, 6.171], [3.318, 1.574, 5.912], [5.481, 2.404, 7.696], [0.932, 1.553, 12.244], [10.162, 1.988, 13.241], [8.514, 4.124, 6.298], [2.34, 0.702, 10.13], [6.064, 8.851, 5.546], [6.193, 3.809, 11.4], [7.022, 7.524, 12.47], [1.253, 4.799, 8.008], [3.856, 9.734, 13.607], [6.544, 1.828, 22.36], [9.232, 8.917, 20.127], [8.009, 1.826, 23.753], [2.663, 2.452, 15.115], [7.698, 3.308, 20.274], [1.291, 5.329, 22.363], [1.291, 8.833, 22.36], [1.294, 1.832, 22.37], [9.267, 8.842, 22.162], [4.055, 7.082, 24.119], [5.192, -0.011, 20.439], [5.34, 4.49, 16.189], [10.438, 7.29, 20.57], [6.861, 3.574, 24.182], [4.018, 8.843, 22.164], [9.081, 1.898, 20.043], [5.096, 8.82, 18.305], [4.053, 3.58, 24.13], [5.431, 7.077, 22.653], [8.014, 5.326, 23.752], [7.32, 5.627, 15.501], [1.616, 7.081, 24.172], [9.269, 1.83, 22.171], [5.425, 0.079, 22.652], [8.955, 5.763, 16.694], [5.509, 6.852, 16.583], [10.573, 8.884, 18.586], [10.675, 0.082, 22.655], [2.719, 0.169, 19.74], [3.817, 8.131, 16.593], [3.822, 8.815, 20.003], [6.866, 7.077, 24.178], [3.562, 5.186, 20.151], [6.464, 0.172, 18.666], [8.014, 8.83, 23.749], [3.856, 1.833, 20.109], [7.419, 2.398, 15.354], [2.216, 5.363, 18.48], [2.763, 5.329, 23.749], [6.541, 8.828, 22.363], [2.762, 1.83, 23.757], [9.301, 3.581, 24.126], [10.445, 3.452, 20.334], [1.609, 0.079, 24.181], [7.931, 0.109, 19.978], [2.184, 2.989, 17.3], [5.177, 7.085, 20.386], [10.499, 8.867, 13.704], [9.3, 0.078, 24.127], [2.662, 8.444, 18.259], [5.108, 3.578, 20.525], [6.243, 6.98, 18.653], [6.858, 0.079, 24.178], [10.45, 0.174, 20.49], [4.051, 0.082, 24.126], [1.613, 3.583, 24.184], [10.678, 7.082, 22.65], [6.477, 3.568, 18.858], [1.112, 7.155, 18.998], [10.677, 3.578, 22.658], [4.831, 5.143, 18.592], [9.268, 5.332, 22.166], [9.305, 7.083, 24.119], [4.021, 5.327, 22.166], [2.762, 8.834, 23.747], [4.018, 1.834, 22.171], [5.426, 3.575, 22.657], [2.594, 3.363, 19.938], [6.542, 5.325, 22.367], [0.628, 3.85, 18.51], [7.678, 7.951, 19.445], [9.703, 3.784, 16.866], [10.302, 5.79, 18.254], [1.204, 8.514, 13.311], [5.149, 1.86, 18.525], [10.35, 1.782, 18.339], [2.635, 7.077, 20.385], [3.506, 2.592, 13.389], [1.79, 0.71, 16.607], [2.916, 6.257, 15.934], [7.661, 1.912, 18.116], [2.196, 1.993, 16.31], [10.28, 1.304, 14.702], [0.562, 9.98, 15.258], [9.483, -0.381, 16.472], [8.763, 7.793, 16.681], [9.064, 1.885, 16.531], [8.861, 1.43, 12.454], [5.348, 3.029, 14.084], [0.452, 5.274, 13.377], [7.329, 9.657, 17.198], [6.889, 10.184, 12.294], [1.047, 0.124, 18.618], [1.618, 6.79, 15.705], [7.431, 5.342, 18.139], [6.079, 5.626, 16.031], [4.219, 9.398, 15.172], [3.529, 4.589, 16.986], [3.957, 0.746, 13.117], [1.654, 8.141, 15.917], [6.361, 2.798, 14.8], [8.527, 9.138, 16.766]]}, "run_times": ["melt and quench of 2 cells with the learned potential PET-MAD, 64 runs (174 atoms): 3,039 to 5,379 s each on 4 vCPUs (AMD EPYC).", "r²SCAN relaxation, 127 runs (174 atoms): 98 to 826 s each on 16 vCPUs (AMD EPYC, Intel Xeon).", "HSE06 single point, 4 runs (174 atoms): 584 to 919 s each on 16 vCPUs (AMD EPYC, Intel Xeon)."]}